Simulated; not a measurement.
{"subject": "Segregation of Si in place of Ni to the coincidence interface of NiAl(110) with N-terminated wurtzite AlN(000-1)", "series": ["Guests in place of Ni at the coincidence interface of NiAl(110) with N-terminated wurtzite AlN(000-1), in which the guest changes", "Si in place of Ni at the interfaces of NiAl (CsCl type), in which the other material or the faces that meet changes"], "method": "Plane-wave PAW r²SCAN, at a cutoff of 510 eV, with no spin–orbit coupling, zero-point energy or entropy. The periodic cell has 196 sites and one guest for every 0.93 nm² of the interface, 8.1 Å from its images. Its size is fixed, and its second interface, whose atoms are held, is 14.2 Å away across the NiAl. The learned potential PET-MAD proposed forms at the interface from 66 starts. r²SCAN relaxed 6 of those forms, mostly the likeliest to be lowest. The perfect crystal, in a cell of 128 sites, was searched likewise. Throughout, the perfect crystal included, the guest replaces one Ni atom. It may prefer another sort of site, which isn't compared here. A guest beside a vacancy wasn't tried, and a large one may lie lower there. Nor was it tried on the sites of the AlN or inside that, where it may lie lower. Relaxations ran to 0.015 eV/Å, looser than the program's default, on 4 k-points with a Gaussian smearing of 0.25 eV. Each energy is a single point on 26 k-points, at a smearing of 0.15 eV, with a search for lower electronic states, extrapolated to no smearing. In those the program solves a few k-points and interpolates to the rest, which isn't its default, and the search's trials take a coarser mesh. The other cells' meshes are about as dense. The other methods are such single points on r²SCAN's lowest structures, scaled to their own volume of NiAl: PBEsol (480 eV, lengths × 0.9993) and RPBE (480 eV, lengths × 1.0186). Neighbours are an element's atoms up to 1.25 times as far as its nearest. A segregation energy is a form's energy less that of the guest's lowest form in the perfect crystal, so a negative one means that the interface binds it. Whether the guest would dissolve or precipitate isn't tested.", "known_errors": "In our tests on 6 cases at interfaces, twice the area moved the lowest segregation energy by 0.04 eV on average (8% of the mean size, and at most 0.11 eV), and the change in the work of separation by 0.07 eV on average (8% of the mean size, and at most 0.18 eV). Harder searches on other potentials found a form over 0.05 eV lower, in the bulk or at the interface, in none of 20 random cases, and on the faces in 4 of 20. None of those tests had a compound wire or SiO2. ", "lab_check": "Too few measurements could be compared to pass or fail our segregation energies at interfaces. Against the only one, a loosely measured enthalpy at Al's interface with Al₂O₃, r²SCAN bound the guest too weakly, by 57% of the measured size.", "clean_interface": {"method": "r²SCAN", "surface_cells_of_wire_and_partner": [8, 11], "angle_between_their_shortest_lattice_vectors_deg": 12.4, "wire_strain_percent": 0, "partner_principal_strains_percent": [3.7, -2.7], "wire_thickness_A": 14.2, "partner_thickness_A": 10.3, "wire_atoms_in_a_full_layer": 16, "wire_atoms_added_at_the_interface": -4, "wires_outer_layers": [{"atoms": 12, "spacing_from_the_partners_first_layer_A": 1.84}], "pairs_across_the_interface": {"Al-Al": {"shortest_A": 2.65, "within_2.9_A": {"pairs_per_nm2": 6.5, "mean_A": 2.77}}, "Al-N": {"shortest_A": 1.88, "within_2.3_A": {"pairs_per_nm2": 7.5, "mean_A": 1.94}}, "Ni-Al": {"shortest_A": 2.72, "within_2.94_A": {"pairs_per_nm2": 5.4, "mean_A": 2.83}}, "Ni-N": {"shortest_A": 1.98, "within_2.34_A": {"pairs_per_nm2": 5.4, "mean_A": 2.03}}}, "work_of_separation_J_m2": 3.96, "parted_face": "The faces keep the interface's own arrangement or number of atoms, so they aren't both perfect.", "work_of_adhesion_against_a_perfect_face_J_m2": 3.44, "work_of_parting_one_layer_within_the_wire_J_m2": 3.42, "found_by": "learned potentials' searches over translations and the number of the wire's formula units, with the lowest forms relaxed in r²SCAN. The orientation and termination were chosen, and the interface was kept sharp.", "antisites": "The clean interface already has Ni on a site of the crystal's Al (2.8 Å from the plane). Sites here are named by their atoms in the clean cell. So a guest or vacancy in such an atom's place is really on the other sublattice, and its binding includes that antisite's removal, while the other element in its place restores the crystal's order."}, "in_the_perfect_crystal": [{"form": "in place of Ni", "r²SCAN": {"site_without_the_guest": {"neighbours": "8 Al at a mean 2.48 Å and 6 Ni at a mean 2.86 Å", "Voronoi_volume_A3": 11.7}, "guest_to_neighbours_A": {"Al": [2.57, 2.57, 2.57, 2.57, 2.57, 2.57, 2.57, 2.58], "Ni": [2.82, 2.82, 2.82, 2.83, 2.83, 2.83]}, "guest_Voronoi_volume_A3": 12.6, "largest_move_of_the_host_A": 0.1, "guest_Bader_charge_e": -1.78}}], "at_the_interface": [{"form": "in place of Ni, 2.8 Å from the plane", "such_places_per_nm2": 1.08, "r²SCAN": {"site_without_the_guest": {"neighbours": "5 Al at a mean 2.64 Å and 7 Ni at a mean 2.49 Å", "Voronoi_volume_A3": 11.6}, "guest_to_neighbours_A": {"Ni": [2.29, 2.36, 2.36, 2.38, 2.41, 2.43, 2.5], "Al": [2.66, 2.75, 2.78, 2.85, 2.91, 3.0]}, "guest_Voronoi_volume_A3": 11.5, "largest_move_of_the_host_A": 0.25, "guest_Bader_charge_e": -0.01, "segregation_energy_eV": -2.55}}, {"form": "in place of Ni, 1.8 Å from the plane", "such_places_per_nm2": 1.08, "r²SCAN": {"site_without_the_guest": {"neighbours": "7 Al at a mean 2.53 Å and 7 Ni at a mean 2.77 Å", "Voronoi_volume_A3": 12.0}, "guest_off_that_site_A": 1.29, "guest_to_neighbours_A": {"Ni": [2.19, 2.23, 2.26, 2.26], "Al": [2.49, 2.77, 2.89, 3.07]}, "guest_Voronoi_volume_A3": 14.2, "largest_move_of_the_host_A": 1.63, "guest_Bader_charge_e": 0.17, "segregation_energy_eV": -1.88}}, {"form": "in place of Ni, 0.9 Å from the plane (the roomiest site)", "such_places_per_nm2": 1.08, "r²SCAN": {"site_without_the_guest": {"neighbours": "1 N at a mean 1.98 Å, 6 Al at a mean 2.64 Å and 3 Ni at a mean 2.83 Å", "Voronoi_volume_A3": 13.5}, "guest_to_neighbours_A": {"N": [1.85], "Ni": [2.35, 2.37, 2.69], "Al": [2.5, 2.63, 2.7, 2.8, 2.91, 3.03]}, "guest_Voronoi_volume_A3": 13.1, "largest_move_of_the_host_A": 0.44, "guest_Bader_charge_e": 0.1, "segregation_energy_eV": -1.63}}, {"form": "in place of Ni, 1.0 Å from the plane (the tightest site)", "such_places_per_nm2": 1.08, "r²SCAN": {"site_without_the_guest": {"neighbours": "1 N at a mean 2.06 Å, 6 Al at a mean 2.52 Å and 3 Ni at a mean 2.63 Å", "Voronoi_volume_A3": 11.6}, "guest_off_that_site_A": 0.35, "guest_to_neighbours_A": {"N": [1.84], "Ni": [2.24, 2.26], "Al": [2.49, 2.59, 2.69, 2.88, 3.0, 3.09]}, "guest_Voronoi_volume_A3": 13.4, "largest_move_of_the_host_A": 1.41, "guest_Bader_charge_e": 0.05, "segregation_energy_eV": -1.57}}, {"form": "in place of Ni, 1.0 Å from the plane", "such_places_per_nm2": 1.08, "r²SCAN": {"site_without_the_guest": {"neighbours": "1 N at a mean 1.99 Å, 6 Al at a mean 2.52 Å and 3 Ni at a mean 2.84 Å", "Voronoi_volume_A3": 13.1}, "guest_to_neighbours_A": {"N": [1.85], "Ni": [2.39, 2.5, 2.98], "Al": [2.51, 2.57, 2.62, 2.7, 2.81, 2.97, 3.07]}, "guest_Voronoi_volume_A3": 13.6, "largest_move_of_the_host_A": 0.43, "guest_Bader_charge_e": -0.23, "segregation_energy_eV": -1.44}}, {"form": "in place of Ni, 0.9 Å from the plane", "such_places_per_nm2": 1.08, "r²SCAN": {"site_without_the_guest": {"neighbours": "1 N at a mean 1.99 Å, 7 Al at a mean 2.59 Å and 4 Ni at a mean 2.87 Å", "Voronoi_volume_A3": 12.1}, "guest_off_that_site_A": 0.32, "guest_to_neighbours_A": {"N": [1.79], "Ni": [2.31, 2.44]}, "guest_Voronoi_volume_A3": 12.6, "largest_move_of_the_host_A": 0.49, "guest_Bader_charge_e": 0.0, "segregation_energy_eV": -1.39}}], "lowest_form": {"segregation_energy_eV": {"r²SCAN": -2.55, "PBEsol": -2.46, "RPBE": -2.2}, "agreement": "The methods agree on the sign. In r²SCAN, PBEsol and RPBE the interface binds the guest. They span 0.35 eV, or 14% of the largest."}, "cohesion": {"method": "The cell is parted between its two materials by 13 Å of vacuum, with a dipole correction, and relaxed. The change in the work of separation is the guest's energy on the faces less that in its lowest form at the interface (Rice and Wang's measure), so a positive one strengthens it and a negative one embrittles it. This is ideal brittle parting, with no plasticity, and it matters only as far as the guest gathers there. r²SCAN relaxed 3 of the potential's forms on the faces. The two materials stay joined at the cell's second interface.", "lab_check": "This sort missed its lab check, of the sign of a guest's effect on adhesion. With the guest in the lowest form that counted on either face, r²SCAN (in some cases r²SCAN+rVV10) had the right sign in 12 of 13 cases where it lowers a measured adhesion, and in 6 of 11 where it raises one (3 of 11 before we found values on oxides' faces unsound, and stopped counting them). With the guest kept on the wire's face those were 9 of 13 and 9 of 11. Most of the measurements are loose, and a bare face can be far more reactive than a real one.", "doubts": ["Some of these results are doubtful; see the notes after them."], "with_the_guest_on_the_face_of_the_wire": {"form": "in place of Ni, 2.1 Å beneath the outermost plane of the face of NiAl", "r²SCAN": {"site_without_the_guest": {"neighbours": "7 Ni at a mean 2.51 Å and 6 Al at a mean 2.75 Å", "Voronoi_volume_A3": 12.5}, "guest_to_neighbours_A": {"Ni": [2.29, 2.39, 2.41, 2.41, 2.43, 2.46, 2.48], "Al": [2.76, 2.79, 2.86, 2.93, 2.95, 2.95]}, "guest_Voronoi_volume_A3": 12.3, "largest_move_of_the_host_A": 0.26, "guest_Bader_charge_e": 0.06, "change_in_work_function_eV": 0.02, "segregation_energy_eV": -2.89}, "change_in_work_of_separation_eV_per_guest": {"r²SCAN": -0.33, "PBEsol": -0.3, "RPBE": -0.29}, "at_this_coverage": {"r²SCAN": {"J_m2": -0.06, "percent_of_the_clean_work": -1.4}}, "agreement": "The methods agree on the sign. In r²SCAN, PBEsol and RPBE it lowers the work of this parting, which may not be the easiest. They span 0.04 eV, or 12% of the largest."}, "with_the_guest_on_the_face_of_the_other_material": "No form there counted, so there's no value, though that parting may be the easier one.", "notes_on_the_results": {"doubts": ["In r²SCAN, PBEsol and RPBE, on the faces, the cell without the guest is magnetic, and the guest can change its moments.", "The clean NiAl parts more easily within itself, so this isn't where the joint would break, and its own atoms may also gain by staying on the other face."]}}, "structure": {"about": "The lowest form at the interface, relaxed in r²SCAN, in Å, from the guest outwards. The interface is normal to z.", "cell": [[0.0, 8.099, 0.0], [-11.454, 0.0, 0.0], [0.233, -0.344, 24.457]], "atoms": "Si 0.00 0.00 0.00; Ni -1.36 -0.20 1.83; Ni 1.32 0.10 -1.96; Ni -1.47 0.07 -1.85; Ni 1.40 -1.92 -0.21; Ni -1.38 1.97 0.15; Ni -1.35 -2.02 0.08; Ni 1.38 2.08 0.07; Al 0.10 1.72 2.02; Al 2.75 0.08 0.04; Al 0.49 -1.95 1.92; Al -0.09 -1.96 -2.08; Al -0.08 2.12 -2.00; Al -3.00 0.03 0.10; Al 0.04 -4.01 -0.01; Al -2.93 -1.94 -1.93; Al -0.09 0.08 -4.02; Al 2.81 -1.93 -2.14; Al 2.79 2.11 -2.01; Al -2.84 2.01 2.07; N 0.34 1.24 3.85; Al -2.91 2.10 -1.93; Al -2.94 -1.96 2.15; Al 2.78 2.53 1.97; N 1.30 -1.80 3.66; N -1.79 -1.04 3.77; Al -0.02 -0.56 4.33; Ni 4.13 -1.86 -0.13; Ni 4.07 0.42 1.95; Ni -1.21 -4.02 1.94; Ni 1.36 -3.97 -2.06; Ni -1.50 -3.94 -2.02; Ni 4.22 0.10 -2.02; Ni 4.15 2.20 0.06; Ni 1.35 2.11 -4.00; Ni 1.35 -1.95 -4.10; Ni -1.53 -1.95 -4.05; Al 2.80 -3.85 -0.07; Ni -4.36 0.08 -1.94; Ni -1.52 2.12 -4.02; Ni -4.33 2.14 0.14; Al -2.81 -3.99 0.04; Ni -4.48 -1.95 0.13; Al 2.78 0.08 -4.03; Al -2.91 0.08 -3.97; Ni -4.61 -0.08 1.98; Al 2.12 1.59 4.44; Al -1.04 2.40 4.49; N -2.77 1.94 3.95; N 3.48 0.44 3.85; Al 3.11 -1.33 4.24; Al -3.11 0.18 4.44; N 2.49 3.31 3.70; Al 5.56 0.14 0.02; N -0.69 -3.99 3.86; Al -2.00 -2.81 4.46; Al -0.08 -3.97 -4.06; Al 1.07 -3.58 4.30; Al 5.13 -1.98 1.96; Ni -4.23 -3.93 1.88; Ni 4.26 -3.98 -2.01; Ni -4.33 -3.95 -1.94; Ni 4.26 2.08 -3.99; N -3.76 -3.18 3.79; Ni 4.26 -1.94 -4.08; Ni 1.36 0.06 -6.07; Ni -4.34 -1.94 -4.01; N -4.83 -0.28 3.94; Ni -1.51 0.06 -6.05; Ni -4.34 2.09 -3.99; N 0.02 -0.59 6.24; Al 5.67 -1.94 -2.01; Al 2.82 -3.98 -4.05; Al 5.68 2.12 -1.96; Al -2.95 -3.97 -4.02; Al -0.07 -1.96 -6.06; Al -0.07 2.09 -6.03; N 4.59 -2.48 3.73; Al 5.67 2.23 2.02; Al -4.13 3.15 4.41; N 2.11 1.61 6.31; N -1.01 2.36 6.36; Al 5.61 -3.94 0.05; Al 5.22 0.86 4.43; Al 5.68 0.08 -4.00; Al 2.81 2.09 -6.01; Al 2.81 -1.96 -6.06; Al 0.37 1.15 6.89; Al -2.94 -1.96 -6.05; Al -2.94 2.09 -6.04; N -3.09 0.15 6.34; N 3.13 -1.35 6.20; Al -5.15 -2.03 4.45; Al 4.21 3.86 4.32; Al -1.71 -1.04 6.89; Al 1.41 -1.80 6.82; N -2.05 -2.80 6.33; N 1.08 -3.56 6.22; N 5.58 2.64 3.88; Ni 4.24 0.07 -6.03; Ni -4.36 0.07 -6.02; Ni 1.38 4.12 -6.06; Ni -1.52 4.11 -6.06; Al -2.77 1.91 6.90; Al 3.49 0.40 6.85; Al -0.65 -3.98 6.89; Al 5.68 -3.98 -4.02; Al 2.45 3.37 6.86; Al -0.05 0.05 -8.11; N -4.14 3.11 6.32; N 5.23 0.87 6.32; Ni 1.40 2.08 -8.01; Ni -1.51 -1.98 -8.04; Al -4.84 -0.30 6.89; Ni 1.38 -2.00 -8.07; N -5.18 -2.07 6.32; N 4.18 3.83 6.24; Ni -1.49 2.09 -8.04; Ni 4.25 4.12 -6.08; Al 5.67 2.10 -6.02; Al -3.80 -3.24 6.92; Ni -4.37 4.12 -6.08; Al 2.78 0.05 -8.11; Al 4.51 -2.51 6.84; Al -5.78 -1.96 -6.05; Al -2.93 0.06 -8.08; N 0.37 1.18 8.78; N -1.72 -1.02 8.78; N 1.40 -1.77 8.73; Al -0.05 4.10 -8.07; Al 5.56 2.64 6.86; Ni 4.22 2.07 -8.01; Ni 4.24 -1.95 -8.07; Al 0.03 -0.58 9.33; Ni -4.38 -1.94 -8.04; Ni -4.39 2.09 -8.04; N -2.76 1.93 8.80; N 3.48 0.44 8.76; Al 2.84 4.11 -8.12; Al -2.96 4.11 -8.10; N -0.67 -3.95 8.79; N 2.43 3.40 8.75; Al -1.00 2.38 9.35; Al 2.12 1.64 9.36; Al 5.65 0.06 -8.07; Al -3.11 0.16 9.36; Al 3.14 -1.31 9.33; Al -2.05 -2.77 9.40; N -4.85 -0.28 8.78; Al 1.07 -3.51 9.38; N -3.80 -3.21 8.80; N 4.52 -2.49 8.75; Al -0.05 2.08 -10.00; Ni -1.52 0.04 -10.14; Al -0.09 -1.99 -10.06; Ni 1.35 0.01 -10.27; Al -2.93 2.08 -9.99; Al 2.80 2.08 -10.05; Al 2.80 -1.98 -10.09; Al -2.93 -1.96 -10.07; Al -4.15 3.12 9.33; N 5.55 2.67 8.76; Al 5.65 4.12 -8.16; Al 5.22 0.90 9.36; Al -5.19 -2.03 9.37; Al 4.17 3.85 9.32; Ni 4.19 0.06 -10.12; Ni -1.46 4.11 -10.05; Ni 1.42 4.08 -10.09; Ni -4.42 0.07 -10.07; N 0.02 -0.61 11.21; N -0.98 2.34 11.26; N 2.14 1.61 11.27; N -3.11 0.15 11.25; N 3.16 -1.35 11.23; Al -5.81 2.07 -10.04; Al -5.77 -1.95 -10.11; N -2.05 -2.79 11.31; Ni -4.36 4.12 -10.23; N 1.07 -3.52 11.28; Al 0.40 1.11 11.82; Ni 4.26 4.12 -10.34; Al 1.41 -1.75 11.85; Al -1.72 -1.01 11.90; Al -2.76 1.92 11.75; N -4.15 3.09 11.22; Al 3.50 0.38 11.92; N 5.23 0.90 11.28; N 4.17 3.83 11.21; N -5.19 -2.06 11.28; Al -0.66 -4.01 11.95; Al 2.45 3.38 11.92; Al -4.85 -0.30 11.94; Al -3.81 -3.27 11.88; Al 4.52 -2.54 11.82; Al 5.55 2.68 11.82"}, "run_times": ["relaxations with the learned potential PET-MAD, which propose the guest's sites, 3 runs (128 to 196 atoms): 78 to 288 s each on 16 vCPUs (AMD EPYC, Intel Xeon).", "r²SCAN relaxation, 13 runs (128 to 196 atoms): 128 to 540 s each on 8 vCPUs (AMD EPYC, AMD EPYC 9755, Intel Xeon).", "r²SCAN single point, with a search for lower electronic states, in the DFT code (128 atoms): 36 s on one H200.", "r²SCAN single point, with a search for lower electronic states, in the DFT code, 7 runs (128 to 196 atoms): 271 to 1,324 s each on 16 vCPUs (AMD EPYC, Intel Xeon).", "PBEsol stresses of the perfect crystal, for its lattice, in the DFT code (2 atoms): 5 s on 16 vCPUs (AMD EPYC).", "PBEsol single point, with a search for lower electronic states, in the DFT code, 2 runs (128 to 196 atoms): 130 to 288 s each on 16 vCPUs (AMD EPYC, Intel Xeon).", "PBEsol single point, with a search for lower electronic states, in the DFT code (128 atoms): 19 s on one H200.", "RPBE stresses of the perfect crystal, for its lattice, in the DFT code (2 atoms): 7 s on 16 vCPUs (AMD EPYC).", "RPBE single point, with a search for lower electronic states, in the DFT code, 2 runs (128 to 196 atoms): 95 to 649 s each on 16 vCPUs (AMD EPYC, AMD EPYC 9755).", "RPBE single point, with a search for lower electronic states, in the DFT code, 3 runs (128 to 196 atoms): 23 to 103 s each on one H100.", "r²SCAN single point, with a search for lower electronic states, in the DFT code, 4 runs (196 atoms): 52 to 179 s each on one H100.", "PBEsol single point, with a search for lower electronic states, in the DFT code, 2 runs (196 atoms): 24 to 85 s each on one H100.", "r²SCAN relaxation (196 atoms): 31 s on one H100.", "r²SCAN relaxation, 5 runs (196 atoms): 725 to 2,321 s each on 16 vCPUs (AMD EPYC, Intel Xeon).", "PBEsol single point, with a search for lower electronic states, in the DFT code, 2 runs (196 atoms): 843 to 869 s each on 32 vCPUs (AMD EPYC, Intel Xeon).", "RPBE single point, with a search for lower electronic states, in the DFT code, 2 runs (196 atoms): 986 to 1,710 s each on 32 vCPUs (AMD EPYC, Intel Xeon)."]}